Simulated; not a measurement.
{"formula": "Ca3Fe2O6", "space_group": "I4/mmm", "property": "effective masses", "method": {"name": "r²SCAN+U without spin–orbit coupling or phonons, as the bare bands' conductivity masses, averaged over each edge's carriers at 300 K", "program": "The DFT code and BoltzTraP2 26.3.1", "known_error": "We have no test on magnets, whose masses depend strongly on the functional and the U."}, "notes": ["A carrier's mass is the harmonic mean over directions.", "The distance to the next band is the least at one k-point, among the states within 0.1 eV of the edge.", "The masses are averaged over magnetic domains.", "The moments are held in their order, which a real crystal may have lost at 300 K. Another order, even of nearly the same energy, can halve or double a heavy mass.", "Values are capped at 50 mₑ. A heavier mass is only rough, and the interpolation's noise can make it far too light.", "These masses can depend strongly on the U, and with the same U two codes differed by a quarter in one of our tests. Real carriers in such a crystal may hop as small polarons, which are left out.", "The remaining notes are on the crystal's structure and ground state.", "In our tests on oxides, the gap in r²SCAN with a U missed measured ones by 0.5 eV on average, and was about as often too wide as too narrow.", "r²SCAN+U can choose the wrong magnetic order, or give one to a crystal that really has none."], "structure": {"cell": {"a": 3.819, "c": 18.809}, "sites": [["Ca", "2a", 0, 0, 0], ["Ca", "4e", 0, 0, 0.1806], ["Fe", "4e", 0, 0, 0.399], ["O", "4e", 0, 0, 0.2992], ["O", "8g", 0, 0.5, 0.0817]], "relaxed_in": "r²SCAN+U (U = 2.5 eV on Fe)", "starting_structure": "a calculated one from the Open Quantum Materials Database"}, "values": {"electron_mass_mₑ": 1.4, "electron_masses_by_direction_mₑ": {"in the ab plane": 1.3, "along c": 1.7}, "electron_density_of_states_mass_mₑ": 1.3, "effective_density_of_conduction_states_at_300_K_per_cm3": 3.9e+19, "distance_to_the_next_conduction_band_of_its_spin_eV": 0.22, "hole_mass_mₑ": 1.4, "hole_masses_by_direction_mₑ": {"in the ab plane": 0.92, "along c": "over 50"}, "hole_density_of_states_mass_mₑ": 5.4, "effective_density_of_valence_states_at_300_K_per_cm3": 3.1e+20, "distance_to_the_next_valence_band_of_its_spin_eV": 0.0}, "ground_state": {"method": "r²SCAN+U", "program": "dft", "energy_above_hull_meV_per_atom": 43, "magnetic_order": "antiferromagnetic"}, "notes_on_the_results": {"notes": ["Holes: 0.92 mₑ in the ab plane and 91 along c, with a harmonic mean of 1.37. Their density-of-states mass, with all bands and valleys, is 5.37 mₑ. At the edge's own wavevector, the next band of its spin lies 0.04 eV lower. Among the states within 0.1 eV of the edge, that vertical distance falls to zero.", "The magnetic cell is twice as large as the crystal's primitive cell. That folds the bands, so the next band can be the same one, brought from another wavevector."]}, "run_times": {"this_property": ["r²SCAN+U single point with band energies, 6 runs (22 atoms, 189 k-points, spin-polarised): from 14 s (bands at 1 k-point) to 56 s (bands at 320 k-points) on 16 vCPUs (AMD EPYC), summing to 4.0 min.", "BoltzTraP2, band interpolation and Boltzmann transport (22 atoms, 18 bands, 492 irreducible k-points): 10 s on 4 vCPUs (Intel Xeon).", "Together these used 65 vCPU-minutes."]}}